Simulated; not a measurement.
{"formula": "Cs6HCl3F2", "space_group": "C2/m", "property": "band gap", "method": {"name": "HSE06, without phonons or spin–orbit coupling, but for the values that name the coupling", "program": "dft"}, "notes": ["HSE06's band edges were sought on its k-mesh, at points where the ground state's bands lie at or near their edges, and where its own levels pointed to a narrower gap. So a place that symmetry doesn't fix is usually taken from those bands, and is only rough.", "Coordinates of k are in the reciprocal axes of the conventional cell."], "structure": {"cell": {"a": 7.852, "b": 13.596, "c": 8.033, "beta": 109.01}, "sites": [["Cs", "4i", 0.2725, 0, 0.7894], ["Cs", "8j", 0.2427, 0.1715, 0.2134], ["H", "2a", 0, 0, 0], ["Cl", "2d", 0, 0.5, 0.5], ["Cl", "4h", 0, 0.1626, 0.5], ["F", "4g", 0, 0.3324, 0]], "relaxed_in": "r²SCAN+rVV10", "starting_structure": "a calculated one from the Alexandria database"}, "values": {"band_gap_eV": 4.68, "gap_type": "indirect", "valence_top_at": "near k = (0.58, 0, 0.08)", "conduction_bottom_at": "zone-boundary point k = (0, 1, 0)", "least_direct_gap_eV": 4.72, "least_direct_gap_at": "zone-boundary point k = (0, 1, 0)", "band_gap_with_spin_orbit_eV": 4.68}, "ground_state": {"method": "r²SCAN+rVV10", "program": "dft", "energy_above_hull_meV_per_atom": 40, "band_gap_eV": 3.81, "magnetic_order": "none"}, "notes_on_the_results": {"notes": ["Spin–orbit coupling doesn't change the gap in r²SCAN on this structure, and so is taken not to change HSE06's."], "on_the_method": {"known_error": "In our tests on ten ionic halides to which it gave 4 to 6 eV, HSE06 was 1.1 to 2.6 eV narrower than the measured band gap."}}, "run_times": {"this_property": ["HSE06 single point with band energies (12 atoms, 18 k-points, bands at 7 k-points): 19 s on 16 vCPUs (Intel Xeon).", "r²SCAN single point, 2 runs (12 atoms): 10 s (3×3×3 k-mesh) and 20 s (96 k-points) on 4 vCPUs (Intel Xeon).", "r²SCAN single point with band energies, 3 runs (12 atoms, 3×3×3 k-mesh): from 5 s (bands at 45 k-points) to 12 s (bands at 79 k-points) on 16 vCPUs, summing to 25 s.", "r²SCAN+SOC single point with band energies (12 atoms, 3×3×3 k-mesh, with a search for the band edges over many further k-points): 6 s on 16 vCPUs (AMD EPYC).", "Together these used 15 vCPU-minutes.", "Of these, the runs added for a study of the band edges with spin–orbit coupling (methods run: r²SCAN, r²SCAN+SOC) used 10 vCPU-minutes.", "A calculation may also rest on runs that weren't added for it."]}}